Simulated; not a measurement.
{"formula": "EuPtGa", "space_group": "Pnma", "property": "relaxed structure and formation energy", "method": {"name": "r²SCAN", "program": "our DFT code", "known_error": "On alloys and other crystals with few anions or none in our tests, it missed measured formation enthalpies by 0.05 eV per atom and volumes by 1.5% on average. Its competing phases and elements may have used one too. Put on one zero, their energies agreed within 0.13 meV per atom in nine of ten, but about one magnetic run in fifty ended in another state."}, "notes": ["A learned potential took the relaxation's first steps, and DFT finished it. No distortion of lower symmetry was looked for, except any that an order of spins or orbitals brings, so the crystal may be unstable against one.", "The values with spin–orbit coupling rest on a further run, with no atom moved and the spins started along c. All the others leave it out.", "The hull is built from a list of measured and predicted phases of these elements, in the same method. Most of those were relaxed by a learned potential and then loosely by DFT, which in a few left the potential's cell as it was.", "In our tests the cohesive energies of 22 transition metals missed by 0.4 eV per atom on average, and a compound carries its elements' errors in proportion.", "The states at the Fermi level are averaged over about 0.1 eV.", "Our list of phases has no other structure of this formula, so none was compared.", "r²SCAN puts Eu's filled 4f levels too high, which narrows the gap of a compound of divalent Eu or closes it, and its volume can be 5% too small. It also binds trivalent Eu too weakly, by about 0.6 eV for each Eu atom beyond its usual error, in our test against measurement.", "r²SCAN can choose the wrong magnetic order in a metal."], "structure": {"cell": {"a": 7.208, "b": 4.475, "c": 7.716}, "sites": [["Eu", "4c", 0.0169, 0.25, 0.1891], ["Pt", "4c", 0.2933, 0.25, 0.8962], ["Ga", "4c", 0.1624, 0.25, 0.5748]], "relaxed_in": "r²SCAN", "before_relaxation": {"source": "a calculated one from the Materials Project", "space_group": "Pnma", "cell": {"a": 7.224, "b": 4.5, "c": 7.699}, "sites": [["Eu", "4c", 0.016, 0.25, 0.1885], ["Pt", "4c", 0.2955, 0.25, 0.8973], ["Ga", "4c", 0.163, 0.25, 0.5757]]}}, "values": {"formation_energy_eV_per_atom": -0.998, "energy_above_hull_meV_per_atom": 0, "cohesive_energy_eV_per_atom": 4.57, "band_gap_eV": 0.0, "states_at_fermi_level_per_eV_per_atom": 0.98, "unenhanced_sommerfeld_coefficient_mJ_per_K2_per_mol_of_atoms": 2.32, "density_g_per_cm3": 11.12, "volume_Å3_per_atom": 20.74, "magnetic_order": "antiferromagnetic", "kind_of_order_is_decided_in_this_method": true, "net_moment_μB_per_formula_unit": 0.0, "formation_energy_with_spin_orbit_eV_per_atom": -0.991, "band_gap_with_spin_orbit_eV": 0.0, "states_at_fermi_level_with_spin_orbit_per_eV_per_atom": 1.13, "dimensions_of_bonding": 3, "is_polar": false, "nearest_neighbours_Å": {"Pt–Ga": 2.65, "Eu–Pt": 3.01}, "neighbours": {"Eu": "6 Pt at 3.01 to 3.58 Å, 6 Ga (3 at 3.16, 1 at 3.27 and 2 at 3.34 Å) and 4 Eu (2 at 3.69 and 2 at 3.72 Å)", "Pt": "4 Ga (3 at 2.65 and 1 at 2.67 Å) and 5 Eu (1 at 3.01, 2 at 3.07 and 2 at 3.23 Å)", "Ga": "4 Pt (3 at 2.65 and 1 at 2.67 Å) and 6 Eu (3 at 3.16, 1 at 3.27 and 2 at 3.34 Å)"}, "shortest_distances_of_other_pairs_Å": {"Ga–Ga": 3.44}, "lowest_mixture_of_other_formulas": [{"formula": "Eu2Pt2Ga", "space_group": "C2/c", "share_of_atoms": 0.606, "formation_energy_eV_per_atom": -1.044, "structure_is_by_analogy": true}, {"formula": "Eu2Pt3Ga5", "space_group": "Ibam", "share_of_atoms": 0.303, "formation_energy_eV_per_atom": -0.918, "structure_is_by_analogy": true}, {"formula": "EuGa2", "space_group": "P6/mmm", "share_of_atoms": 0.091, "formation_energy_eV_per_atom": -0.638, "structure_is_from": "the Materials Project"}], "energy_above_that_mixture_meV_per_atom": -29}, "measured": ["The measured magnetic order is ferromagnetic, at low temperature (quoted by Gupta and Suresh, arXiv:1408.3238, 2014).", "The measured Curie temperature is 36 K (quoted by Gupta and Suresh, arXiv:1408.3238, 2014).", "A real order can be non-collinear, or repeat over a longer distance than any of the few arrangements that are calculated."], "repeats": [{"of": "relaxation and ground state", "report": ["VASP relaxed EuPtGa again in r²SCAN, from our DFT code's structure but with its own starting spins, with VASP's own PAW files and energies of the elements. Our DFT code's values are in brackets.", "It has space group Pnma, with a = 7.199 Å (7.208 Å), b = 4.476 Å (4.475 Å), c = 7.723 Å (7.716 Å), and no atom shifted by more than 0.015 Å within the cell.", "Formation energy: −1.008 eV per atom (−0.998).", "Volume: 20.74 Å³ per atom (20.74).", "Gap: 0.00 eV (0.00).", "Net moment: 0.00 μB per formula unit (0.00).", "Largest site moment: 6.70 μB (6.71).", "Magnetism: undecided, since the lowest states are too close to rank with confidence. One has a net moment of 7.0 μB per formula unit, and the results here are for another, which is antiferromagnetic, with no net moment. Spins are opposed in half of the Eu–Eu pairs at 3.70 Å and in all at 3.72 Å. The spins form (210) layers 1.2 to 1.6 Å apart, two up and two down. The moments within atomic spheres, whose radii are about 0.4 of each atom's shortest bond and so grow with it, are Eu ±6.70 μB.", "This is the lowest state found from ten collinear starts (one more did not converge). On the structure relaxed from parallel spins, rougher runs with fewer k-points give the states these energies in meV per Eu, by the share of Eu–Eu pairs that are opposed: this order (half at 3.69 Å, all at 3.72 Å and all at 4.46 Å), −4.6; parallel, 0; half at 3.69 Å, half at 3.72 Å and all at 4.46 Å, +3.1; none at 3.69 Å, all at 3.72 Å and none at 4.46 Å, +6.1; all at 3.69 Å, half at 3.72 Å and none at 4.46 Å, +7.5. With each relaxed and with the full k-points, this state lies 5.2 meV per Eu below parallel spins. The list leaves out further states, from +6.1 up."], "run_times": {"this_calculation": ["The learned potential PET-OMat, finite-difference Hessian to precondition DFT's relaxation, 5 runs: from 9 s (24 atoms) to 13 s (12 atoms) on 4 vCPUs, summing to 55 s."]}}], "notes_on_the_results": {"notes": ["The formation energy is relative to distorted bcc Eu (antiferromagnetic in r²SCAN), fcc Pt and α-Ga.", "The relaxed crystal is itself among the listed phases, one from the Materials Project, and the Materials Project or the COD lists a sample in its space group."]}, "run_times": {"relaxation_and_ground_state": ["Our DFT code, r²SCAN single point (12 atoms, 54 k-points, spin-polarised): 20 s on 4 vCPUs (AMD EPYC).", "Our DFT code, r²SCAN single point, 19 runs (spin-polarised): from 10 s (12 atoms, 200 k-points, light settings) to 87 s (24 atoms, 192 k-points) on 16 vCPUs (AMD EPYC), summing to 11 min.", "Our DFT code, r²SCAN relaxation, 3 runs (spin-polarised): from 29 s (12 atoms, 160 k-points, 5 steps) to 3.1 min (24 atoms, 192 k-points, 5 steps) on 16 vCPUs (AMD EPYC), summing to 6.1 min.", "Our DFT code, r²SCAN single point with band energies (24 atoms, 192 k-points, bands at 162 k-points, spin-polarised): 2.8 min on 16 vCPUs (AMD EPYC).", "Our DFT code, r²SCAN single point with density of states (24 atoms, 54 k-points, 432-point k-mesh for the density of states, spin-polarised): 85 s on 16 vCPUs (AMD EPYC).", "Our DFT code, r²SCAN+SOC single point with density of states (24 atoms, 54 k-points, 432-point k-mesh for the density of states): 52 min on 16 vCPUs (AMD EPYC).", "Together these used 19 vCPU-hours."]}}